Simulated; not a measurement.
{"material": "C49-TiSi₂ on CdSe(10-10)", "family": "semiconductors under one contact", "design": {"semiconductor": "CdSe", "face": "(10-10)", "contact": "C49-TiSi2"}, "name": "C49-TiSi₂ on CdSe(10-10)", "semiconductor": "CdSe", "semiconductor_face": "(10-10)", "contact": "C49-TiSi2", "contact_structure": "C49", "contact_space_group": "Cmcm", "spin": "none, so any magnetic order is left out", "terminating_element": null, "segregated_element": null, "method": "Periodic cells of alternating semiconductor and contact, each with two interfaces and its own orientation of the contact, which takes the strain. The learned potential PET-MAD chose each cell's endings and arrangement. Our DFT code then relaxed all but the semiconductor's middle in r²SCAN (PAW, 480 eV). A barrier joins r²SCAN's Fermi level to the bulk's HSE06 band edges through the electrostatic potential in that middle, with spin–orbit coupling in the valence edge. It and the interface energy are means of the cell's two interfaces. The interface energy is against the bulk semiconductor and the strained contact, whose strain energy is the learned potential's, at the chemical potentials given, which are in the middle of any range that is left free, and against the pure element for any added atoms. That with no reservoir has each cell at the potentials that favour it least, of those that the two crystals allow. A relaxation has settled once its forces are under 0.12 eV/Å and the next step promises under 0.03 eV, or once they are under 0.35 eV/Å and two steps have gained under 0.03 eV.", "check_against_measurements": {"summary": "The calculated electron barriers were compared with 84 published values, for cleanly laid metals and a few silicides on 16 semiconductors, and their difference between two semiconductors under one contact was 0.42 eV off (root mean square), or 0.38 eV without two partly finished cases. Diamond, SiC, GaN and ZnO were then set aside, as their barriers had been 0.6 to 1.2 eV off in separate checks of changing the contact, and on the other eleven it was 0.30 eV off, against 0.58 eV for predicting none, with barriers that were 0.16 eV too low on average, and nearly 0.4 eV on ZnS, ZnTe and CdTe. The difference between two contacts on one III–V crystal was worse than predicting none, and so was that between two nitrides or other such compounds on Si or Ge. On Ge, counting a later comparison, six of the seven contacts that were calculated under 0.35 eV measure 0.49 to 0.60. The ordered alloys, InAs, GaSb, AlSb, AlP, BP, BAs, BeTe, CdSe, the polar faces of CdS, compound contacts on any of these but Si and Ge, hole barriers, interface energies and the effect of changing the face are unchecked.", "properties": {"electron barrier": {"bar": "missed, with an error in a change of 0.42 eV, against a bar of 0.40 and 1.50 for predicting no change, once two partly finished cases are counted", "least_change_taken_as_resolved": "0.45 eV"}}, "failed": {"a barrier's change between two contacts on one III–V crystal": "an error in a change of 0.22 eV, against a bar of 0.40 and 0.17 for predicting no change", "a barrier's change between two nitrides or other such compounds on Si or Ge": "an error in a change of 0.36 eV, against a bar of 0.40 and 0.26 for predicting no change"}}, "notes": ["every interface is clean and at 0 K; the search lets the outer 3 to 4 Å of each crystal mix, which for a reactive metal can take up most or all of the contact, as that may be only 11 Å thick", "the search is short and can miss the lowest arrangement, and the barriers have no image lowering or band bending", "the k-mesh is shifted to leave out the zone's centre, so states at a band's very edge aren't sampled; a negative barrier means that the Fermi level lies in the band, and its size is rough", "VASP supplied the band edges' small steps from the k-mesh to the true extrema, and the spin–orbit shift"], "caution": "Some of these results are doubtful; see the notes after them.", "electron_barrier_eV": -0.04, "hole_barrier_eV": 1.46, "hse06_band_gap_eV": 1.41, "interface_energy_J_per_m2": 0.55, "interface_energy_with_no_reservoir_J_per_m2": 1.52, "values_are": "means over the cells", "cells_without_a_result": 0, "barrier_standard_error_eV": 0.16, "barrier_standard_error_is": "from these cells' scatter", "chemical_potentials_against_the_elements_eV": {"Cd": -0.76, "Se": -0.76, "Ti": -0.83, "Si": -0.41}, "cells": [{"contact_face": "(010)", "contact_strains_percent": [4.5, 0.4], "area_angstrom2": 92.4, "formula": "Cd38Se42Si70Ti44", "electron_barrier_eV": -0.2, "hole_barrier_eV": 1.62, "interface_energy_J_per_m2": 0.49, "k_mesh": [4, 2, 1], "largest_force_eV_per_angstrom": 0.093, "relaxation_settled": true, "thickest_mixed_layer_angstrom": 0.0, "contact_atoms": 114, "contact_atoms_over_3.6_angstrom_from_the_semiconductors": 89, "structure_from_the_learned_potential": {"lattice_angstrom": [[4.346, 7.089, 0.0], [-8.692, 7.089, 0.0], [1.17, -5.216, 43.026]], "species": ["Ti", "Ti", "Ti", "Ti", "Ti", "Ti", "Ti", "Si", "Si", "Si", "Si", "Si", "Si", "Si", "Si", "Si", "Si", "Si", "Si", "Si", "Si", "Ti", "Ti", "Ti", "Ti", "Ti", "Ti", "Ti", "Se", "Se", "Cd", "Se", "Se", "Se", "Se", "Cd", "Cd", "Cd", "Cd", "Cd", "Cd", "Se", "Se", "Se", "Cd", "Se", "Cd", "Se", "Cd", "Se", "Cd", "Se", "Cd", "Se", "Cd", "Se", "Cd", "Se", "Cd", "Se", "Cd", "Se", "Cd", "Se", "Cd", "Se", "Cd", "Se", "Cd", "Se", "Cd", "Se", "Cd", "Se", "Cd", "Se", "Cd", "Se", "Cd", "Se", "Cd", "Se", "Cd", "Se", "Cd", "Se", "Cd", "Se", "Cd", "Se", "Cd", "Se", "Se", "Cd", "Cd", "Cd", "Se", "Se", "Cd", "Se", "Se", "Cd", "Se", "Se", "Cd", "Se", "Se", "Cd", "Ti", "Ti", "Ti", "Ti", "Ti", "Ti", "Ti", "Ti", "Ti", "Si", "Si", "Si", "Si", "Si", "Si", "Si", "Si", "Si", "Si", "Si", "Si", "Si", "Si", "Ti", "Ti", "Ti", "Ti", "Ti", "Ti", "Ti", "Si", "Si", "Si", "Si", "Si", "Si", "Si", "Si", "Si", "Si", "Si", "Si", "Si", "Si", "Ti", "Ti", "Ti", "Ti", "Ti", "Ti", "Ti", "Si", "Si", "Si", "Si", "Si", "Si", "Si", "Si", "Si", "Si", "Si", "Si", "Si", "Si", "Ti", "Ti", "Ti", "Ti", "Ti", "Ti", "Ti", "Si", "Si", "Si", "Si", "Si", "Si", "Si", "Si", "Si", "Si", "Si", "Si", "Si", "Si"], "cartesian_positions_angstrom": [[0.765, 6.713, -16.178], [-2.34, 4.698, -16.175], [-1.104, 9.755, -16.171], [-2.954, 12.8, -16.16], [-4.2, 7.725, -16.16], [-0.462, 1.64, -16.156], [-6.063, 10.747, -16.15], [1.372, 9.234, -15.552], [3.249, 6.222, -15.542], [-1.705, 7.233, -15.527], [-3.591, 10.22, -15.508], [0.144, 4.182, -15.486], [-4.84, 5.216, -15.484], [-6.66, 8.23, -15.459], [-3.248, 6.232, -14.002], [-1.461, 3.154, -13.988], [-8.25, 7.233, -13.981], [1.727, 5.239, -13.975], [-2.065, 11.236, -13.975], [-0.167, 8.239, -13.933], [-5.121, 9.236, -13.866], [-3.935, 3.706, -13.527], [-0.75, 5.683, -13.483], [-4.513, 11.773, -13.492], [2.277, 7.761, -13.477], [1.023, 2.715, -13.436], [-2.626, 8.667, -13.383], [-5.71, 6.691, -13.336], [0.041, 4.278, -11.466], [-4.367, 4.911, -11.37], [-0.032, 0.44, -11.258], [-4.196, 11.908, -11.049], [-2.275, 8.002, -10.985], [1.794, 7.923, -10.828], [-6.234, 7.936, -10.811], [-6.317, 10.547, -10.416], [-1.98, 10.511, -10.409], [-2.264, 3.429, -10.46], [-2.21, 7.122, -8.357], [-6.47, 7.017, -8.205], [2.126, 6.99, -8.207], [-2.189, 4.458, -8.07], [2.134, 4.354, -7.988], [-2.138, 11.469, -7.97], [0.045, 10.555, -6.824], [-0.04, 7.913, -6.988], [-4.342, 10.577, -6.838], [-4.322, 7.932, -6.957], [-0.068, 3.454, -6.835], [-0.016, 0.804, -7.005], [0.0, 7.088, -4.391], [0.0, 4.424, -4.391], [-4.346, 7.088, -4.391], [-4.346, 4.424, -4.391], [-4.346, 14.177, -4.391], [-4.346, 11.513, -4.391], [-2.173, 3.544, -3.136], [2.173, 7.968, -3.136], [-2.173, 10.633, -3.136], [-2.173, 7.968, -3.136], [-6.519, 10.633, -3.136], [-6.519, 7.968, -3.136], [2.173, 7.088, -0.627], [2.173, 4.424, -0.627], [-2.173, 7.088, -0.627], [-2.173, 4.424, -0.627], [-6.519, 7.088, -0.627], [-2.173, 11.513, -0.627], [0.0, 3.544, 0.627], [0.0, 0.879, 0.627], [0.0, 10.633, 0.627], [0.0, 7.968, 0.627], [-4.346, 10.633, 0.627], [-4.346, 7.968, 0.627], [-4.346, 14.177, 3.136], [-4.346, 11.513, 3.136], [0.0, 7.088, 3.136], [0.0, 4.424, 3.136], [-4.346, 7.088, 3.136], [-4.346, 4.424, 3.136], [-6.519, 10.633, 4.391], [-6.519, 7.968, 4.391], [-2.173, 3.544, 4.391], [2.173, 7.968, 4.391], [-2.173, 10.633, 4.391], [-2.173, 7.968, 4.391], [-6.646, 7.073, 6.862], [-1.989, 11.524, 6.958], [2.113, 7.116, 6.855], [2.156, 4.431, 6.961], [-2.028, 6.995, 6.85], [-2.17, 4.344, 6.984], [-4.328, 8.13, 7.573], [0.08, 10.373, 8.236], [0.02, 3.4, 8.142], [-4.248, 10.751, 7.995], [-0.096, 0.767, 8.21], [0.02, 7.763, 8.297], [-4.625, 7.8, 10.059], [0.028, 4.558, 10.792], [-3.814, 10.853, 10.79], [-0.846, 0.716, 10.898], [-2.742, 2.643, 10.865], [-4.924, 5.236, 10.967], [0.416, 7.293, 11.156], [-2.219, 7.571, 11.11], [-6.876, 8.528, 11.13], [2.651, 5.042, 11.395], [-2.419, 5.073, 11.613], [-7.252, 6.019, 11.632], [-3.009, 2.549, 13.48], [0.066, 4.574, 13.48], [-3.668, 10.665, 13.49], [-4.896, 5.496, 13.543], [-1.84, 7.51, 13.561], [-6.784, 8.517, 13.624], [3.241, 6.624, 13.657], [-1.18, 10.067, 13.943], [0.693, 7.1, 14.001], [-4.302, 8.086, 13.989], [-0.552, 2.063, 14.003], [-6.142, 11.118, 14.027], [-2.403, 5.019, 14.052], [-7.346, 6.021, 14.076], [-2.737, 9.101, 15.546], [-3.978, 3.997, 15.566], [-0.836, 6.047, 15.577], [2.232, 8.114, 15.579], [-4.585, 12.115, 15.591], [0.996, 3.042, 15.589], [-5.802, 7.052, 15.623], [-0.246, 8.584, 16.208], [1.627, 5.548, 16.216], [-2.102, 11.595, 16.214], [-8.313, 7.585, 16.215], [-1.483, 3.531, 16.217], [-3.33, 6.556, 16.216], [-5.206, 9.602, 16.224], [0.074, 4.539, 18.167], [-3.038, 2.51, 18.165], [-1.791, 7.569, 18.167], [-4.894, 5.542, 18.161], [-3.656, 10.606, 18.168], [-6.761, 8.584, 18.168], [3.179, 6.563, 18.166], [-6.137, 11.121, 18.218], [-0.552, 2.014, 18.214], [0.696, 7.073, 18.214], [-2.41, 5.042, 18.216], [-1.172, 10.099, 18.211], [-4.272, 8.081, 18.21], [-7.376, 6.049, 18.211], [1.005, 3.017, 20.169], [2.247, 8.08, 20.165], [-0.856, 6.055, 20.168], [-3.963, 4.025, 20.166], [-2.72, 9.087, 20.17], [-5.824, 7.062, 20.161], [-4.582, 12.13, 20.166], [1.625, 5.548, 20.778], [-1.481, 3.524, 20.777], [-0.238, 8.586, 20.779], [-3.342, 6.558, 20.778], [-2.101, 11.621, 20.776], [-5.204, 9.596, 20.777], [-8.308, 7.572, 20.778], [0.072, 4.537, 22.311], [-3.032, 2.512, 22.311], [-1.79, 7.574, 22.312], [-4.895, 5.546, 22.31], [-3.652, 10.61, 22.31], [-6.756, 8.585, 22.311], [3.178, 6.562, 22.311], [0.692, 7.07, 22.911], [-2.412, 5.042, 22.917], [-1.168, 10.107, 22.915], [-4.273, 8.076, 22.918], [-7.376, 6.05, 22.912], [-6.134, 11.12, 22.915], [-0.548, 2.004, 22.911], [-0.86, 6.06, 24.874], [-3.962, 4.025, 24.877], [-2.717, 9.092, 24.869], [-5.826, 7.061, 24.872], [-4.582, 12.131, 24.873], [1.004, 3.018, 24.864], [2.244, 8.082, 24.867], [1.625, 5.554, 24.913], [-1.477, 3.524, 24.916], [-0.237, 8.59, 24.92], [-3.343, 6.56, 24.921], [-2.096, 11.625, 24.926], [-5.201, 9.602, 24.915], [-8.308, 7.577, 24.913]]}, "structure_relaxed_in_r2scan": {"lattice_angstrom": [[4.346, 7.089, 0.0], [-8.692, 7.089, 0.0], [1.176, -5.224, 42.965]], "species": ["Ti", "Ti", "Ti", "Ti", "Ti", "Ti", "Ti", "Si", "Si", "Si", "Si", "Si", "Si", "Si", "Si", "Si", "Si", "Si", "Si", "Si", "Si", "Ti", "Ti", "Ti", "Ti", "Ti", "Ti", "Ti", "Se", "Se", "Cd", "Se", "Se", "Se", "Se", "Cd", "Cd", "Cd", "Cd", "Cd", "Cd", "Se", "Se", "Se", "Cd", "Se", "Cd", "Se", "Cd", "Se", "Cd", "Se", "Cd", "Se", "Cd", "Se", "Cd", "Se", "Cd", "Se", "Cd", "Se", "Cd", "Se", "Cd", "Se", "Cd", "Se", "Cd", "Se", "Cd", "Se", "Cd", "Se", "Cd", "Se", "Cd", "Se", "Cd", "Se", "Cd", "Se", "Cd", "Se", "Cd", "Se", "Cd", "Se", "Cd", "Se", "Cd", "Se", "Se", "Cd", "Cd", "Cd", "Se", "Se", "Cd", "Se", "Se", "Cd", "Se", "Se", "Cd", "Se", "Se", "Cd", "Ti", "Ti", "Ti", "Ti", "Ti", "Ti", "Ti", "Ti", "Ti", "Si", "Si", "Si", "Si", "Si", "Si", "Si", "Si", "Si", "Si", "Si", "Si", "Si", "Si", "Ti", "Ti", "Ti", "Ti", "Ti", "Ti", "Ti", "Si", "Si", "Si", "Si", "Si", "Si", "Si", "Si", "Si", "Si", "Si", "Si", "Si", "Si", "Ti", "Ti", "Ti", "Ti", "Ti", "Ti", "Ti", "Si", "Si", "Si", "Si", "Si", "Si", "Si", "Si", "Si", "Si", "Si", "Si", "Si", "Si", "Ti", "Ti", "Ti", "Ti", "Ti", "Ti", "Ti", "Si", "Si", "Si", "Si", "Si", "Si", "Si", "Si", "Si", "Si", "Si", "Si", "Si", "Si"], "cartesian_positions_angstrom": [[0.744, 6.716, -16.151], [-2.349, 4.695, -16.148], [-1.109, 9.757, -16.144], [-2.965, 12.804, -16.142], [-4.207, 7.731, -16.128], [-0.454, 1.648, -16.131], [-6.083, 10.763, -16.122], [1.372, 9.236, -15.531], [3.242, 6.231, -15.511], [-1.712, 7.244, -15.529], [-3.608, 10.239, -15.482], [0.129, 4.191, -15.473], [-4.842, 5.215, -15.484], [-6.661, 8.234, -15.448], [-3.254, 6.233, -14.01], [-1.46, 3.153, -13.963], [-8.239, 7.233, -13.981], [1.706, 5.232, -13.96], [-2.064, 11.255, -13.982], [-0.182, 8.25, -13.948], [-5.142, 9.258, -13.842], [-3.925, 3.708, -13.511], [-0.775, 5.698, -13.451], [-4.533, 11.782, -13.449], [2.274, 7.76, -13.489], [1.03, 2.701, -13.437], [-2.649, 8.686, -13.374], [-5.696, 6.72, -13.32], [0.036, 4.305, -11.446], [-4.38, 4.897, -11.335], [-0.061, 0.492, -11.316], [-4.138, 11.943, -11.017], [-2.328, 7.945, -10.967], [1.743, 7.906, -10.779], [-6.238, 7.942, -10.791], [-6.285, 10.575, -10.515], [-1.951, 10.452, -10.419], [-2.271, 3.409, -10.496], [-2.195, 7.112, -8.362], [-6.473, 7.014, -8.236], [2.152, 6.988, -8.247], [-2.175, 4.449, -8.061], [2.146, 4.344, -8.016], [-2.13, 11.459, -7.954], [0.057, 10.544, -6.842], [-0.022, 7.897, -6.971], [-4.345, 10.567, -6.86], [-4.32, 7.918, -6.946], [-0.046, 3.452, -6.863], [-0.006, 0.796, -6.981], [0.0, 7.088, -4.391], [0.0, 4.424, -4.391], [-4.346, 7.088, -4.391], [-4.346, 4.424, -4.391], [-4.346, 14.177, -4.391], [-4.346, 11.513, -4.391], [-2.173, 3.544, -3.136], [2.173, 7.968, -3.136], [-2.173, 10.633, -3.136], [-2.173, 7.968, -3.136], [-6.519, 10.633, -3.136], [-6.519, 7.968, -3.136], [2.173, 7.088, -0.627], [2.173, 4.424, -0.627], [-2.173, 7.088, -0.627], [-2.173, 4.424, -0.627], [-6.519, 7.088, -0.627], [-2.173, 11.513, -0.627], [0.0, 3.544, 0.627], [0.0, 0.879, 0.627], [0.0, 10.633, 0.627], [0.0, 7.968, 0.627], [-4.346, 10.633, 0.627], [-4.346, 7.968, 0.627], [-4.346, 14.177, 3.136], [-4.346, 11.513, 3.136], [0.0, 7.088, 3.136], [0.0, 4.424, 3.136], [-4.346, 7.088, 3.136], [-4.346, 4.424, 3.136], [-6.519, 10.633, 4.391], [-6.519, 7.968, 4.391], [-2.173, 3.544, 4.391], [2.173, 7.968, 4.391], [-2.173, 10.633, 4.391], [-2.173, 7.968, 4.391], [-6.654, 7.066, 6.878], [-1.987, 11.517, 6.938], [2.112, 7.106, 6.877], [2.175, 4.421, 6.946], [-2.039, 6.99, 6.876], [-2.154, 4.341, 6.973], [-4.336, 8.105, 7.589], [0.095, 10.392, 8.263], [0.039, 3.414, 8.192], [-4.235, 10.719, 8.022], [-0.092, 0.774, 8.196], [0.014, 7.783, 8.267], [-4.623, 7.728, 10.104], [0.026, 4.593, 10.752], [-3.816, 10.886, 10.751], [-0.846, 0.751, 10.975], [-2.733, 2.671, 10.839], [-4.945, 5.196, 10.946], [0.454, 7.298, 11.208], [-2.185, 7.628, 11.095], [-6.867, 8.554, 11.122], [2.653, 5.05, 11.434], [-2.399, 5.121, 11.598], [-7.272, 6.039, 11.624], [-2.999, 2.55, 13.497], [0.05, 4.581, 13.503], [-3.675, 10.688, 13.49], [-4.92, 5.502, 13.539], [-1.834, 7.485, 13.564], [-6.771, 8.511, 13.618], [3.233, 6.609, 13.677], [-1.179, 10.082, 13.967], [0.685, 7.083, 14.017], [-4.298, 8.049, 14.026], [-0.549, 2.052, 14.031], [-6.143, 11.117, 14.022], [-2.413, 5.024, 14.047], [-7.362, 6.033, 14.077], [-2.732, 9.096, 15.539], [-3.967, 4.006, 15.558], [-0.861, 6.037, 15.576], [2.227, 8.111, 15.577], [-4.583, 12.118, 15.584], [1.004, 3.038, 15.589], [-5.822, 7.04, 15.622], [-0.242, 8.581, 16.222], [1.626, 5.552, 16.226], [-2.098, 11.612, 16.236], [-8.316, 7.565, 16.235], [-1.48, 3.539, 16.246], [-3.346, 6.531, 16.237], [-5.205, 9.595, 16.233], [0.077, 4.536, 18.175], [-3.037, 2.507, 18.175], [-1.794, 7.567, 18.17], [-4.893, 5.54, 18.178], [-3.656, 10.602, 18.171], [-6.763, 8.585, 18.172], [3.178, 6.562, 18.175], [-6.138, 11.117, 18.206], [-0.552, 2.007, 18.208], [0.691, 7.067, 18.208], [-2.406, 5.038, 18.22], [-1.17, 10.098, 18.203], [-4.278, 8.078, 18.202], [-7.377, 6.045, 18.213], [1.005, 3.015, 20.186], [2.243, 8.078, 20.183], [-0.858, 6.056, 20.185], [-3.965, 4.025, 20.187], [-2.721, 9.089, 20.182], [-5.828, 7.064, 20.182], [-4.585, 12.127, 20.183], [1.625, 5.546, 20.755], [-1.48, 3.522, 20.751], [-0.239, 8.582, 20.754], [-3.343, 6.558, 20.756], [-2.1, 11.623, 20.752], [-5.205, 9.594, 20.752], [-8.309, 7.572, 20.754], [0.072, 4.532, 22.309], [-3.032, 2.509, 22.307], [-1.792, 7.572, 22.311], [-4.894, 5.546, 22.309], [-3.651, 10.607, 22.307], [-6.758, 8.583, 22.309], [3.176, 6.558, 22.309], [0.691, 7.065, 22.886], [-2.411, 5.042, 22.887], [-1.166, 10.105, 22.885], [-4.275, 8.078, 22.887], [-7.376, 6.05, 22.884], [-6.133, 11.116, 22.886], [-0.552, 2.001, 22.884], [-0.865, 6.057, 24.857], [-3.961, 4.029, 24.86], [-2.717, 9.089, 24.849], [-5.826, 7.064, 24.853], [-4.586, 12.127, 24.854], [1.004, 3.013, 24.843], [2.246, 8.076, 24.85], [1.625, 5.548, 24.884], [-1.477, 3.523, 24.889], [-0.239, 8.586, 24.892], [-3.346, 6.557, 24.892], [-2.096, 11.62, 24.894], [-5.2, 9.597, 24.887], [-8.313, 7.57, 24.886]]}}, {"contact_face": "(010)", "contact_strains_percent": [5.5, -0.4], "area_angstrom2": 92.4, "formula": "Cd37Se43Si70Ti43", "electron_barrier_eV": -0.21, "hole_barrier_eV": 1.62, "interface_energy_J_per_m2": 0.62, "rough_electron_barriers_at_the_semiconductors_upper_and_lower_faces_from_the_field_in_its_middle_eV": [-0.41, 0.0], "depth_of_the_deepest_atom_whose_bonding_differs_from_the_bulks_angstrom": 4.3, "k_mesh": [4, 2, 1], "largest_force_eV_per_angstrom": 0.066, "relaxation_settled": true, "thickest_mixed_layer_angstrom": 0.2, "contact_atoms": 113, "contact_atoms_over_3.6_angstrom_from_the_semiconductors": 85, "structure_from_the_learned_potential": {"lattice_angstrom": [[4.346, 7.089, 0.0], [-8.692, 7.089, 0.0], [0.805, -2.152, 43.422]], "species": ["Ti", "Ti", "Ti", "Ti", "Ti", "Ti", "Ti", "Si", "Si", "Si", "Si", "Si", "Si", "Si", "Si", "Si", "Si", "Si", "Si", "Si", "Si", "Ti", "Ti", "Ti", "Ti", "Ti", "Ti", "Ti", "Se", "Se", "Se", "Se", "Se", "Se", "Cd", "Cd", "Cd", "Cd", "Cd", "Cd", "Se", "Se", "Se", "Cd", "Se", "Cd", "Se", "Cd", "Se", "Cd", "Se", "Cd", "Se", "Cd", "Se", "Cd", "Se", "Cd", "Se", "Cd", "Se", "Cd", "Se", "Cd", "Se", "Cd", "Se", "Cd", "Se", "Cd", "Se", "Cd", "Se", "Cd", "Se", "Cd", "Se", "Cd", "Se", "Cd", "Se", "Cd", "Se", "Cd", "Se", "Cd", "Se", "Cd", "Se", "Cd", "Se", "Cd", "Se", "Se", "Cd", "Se", "Cd", "Se", "Cd", "Cd", "Cd", "Se", "Se", "Se", "Se", "Cd", "Ti", "Se", "Se", "Ti", "Ti", "Ti", "Ti", "Ti", "Ti", "Ti", "Si", "Si", "Si", "Si", "Si", "Si", "Si", "Si", "Si", "Si", "Si", "Si", "Si", "Si", "Ti", "Ti", "Ti", "Ti", "Ti", "Ti", "Ti", "Si", "Si", "Si", "Si", "Si", "Si", "Si", "Si", "Si", "Si", "Si", "Si", "Si", "Si", "Ti", "Ti", "Ti", "Ti", "Ti", "Ti", "Ti", "Si", "Si", "Si", "Si", "Si", "Si", "Si", "Si", "Si", "Si", "Si", "Si", "Si", "Si", "Ti", "Ti", "Ti", "Ti", "Ti", "Ti", "Ti", "Si", "Si", "Si", "Si", "Si", "Si", "Si", "Si", "Si", "Si", "Si", "Si", "Si", "Si"], "cartesian_positions_angstrom": [[-5.906, 7.114, -15.921], [-2.811, 9.153, -15.92], [-0.94, 6.117, -15.912], [0.923, 3.065, -15.903], [-4.672, 12.202, -15.896], [-4.032, 4.065, -15.894], [2.158, 8.135, -15.88], [-2.178, 11.674, -15.355], [-5.298, 9.632, -15.328], [-3.416, 6.635, -15.326], [-0.335, 8.628, -15.309], [1.536, 5.613, -15.303], [0.299, 0.563, -15.292], [-1.547, 3.561, -15.294], [-7.416, 6.129, -13.745], [2.427, 4.041, -13.731], [-2.443, 5.128, -13.734], [-1.302, 10.131, -13.706], [0.588, 7.116, -13.679], [-4.358, 8.138, -13.668], [-0.601, 2.079, -13.622], [-3.769, 10.708, -13.309], [-4.934, 5.568, -13.312], [0.004, 4.601, -13.206], [-1.907, 7.65, -13.176], [-6.818, 8.588, -13.158], [-3.143, 2.547, -13.142], [3.126, 6.625, -13.143], [-4.175, 4.288, -11.282], [-4.343, 12.016, -11.222], [2.176, 8.005, -11.03], [0.129, 5.224, -10.89], [-6.621, 8.05, -10.794], [-2.418, 7.959, -10.774], [2.194, 3.539, -10.471], [-1.668, 3.405, -10.429], [-2.158, 10.505, -10.353], [2.118, 7.092, -8.356], [-2.179, 6.956, -8.266], [-6.549, 7.136, -8.177], [-2.178, 4.316, -8.022], [-2.172, 11.562, -7.994], [2.206, 4.432, -7.99], [-0.026, 10.528, -6.839], [-0.033, 7.887, -6.982], [-4.327, 10.56, -6.837], [-4.328, 7.915, -6.962], [0.032, 3.491, -6.838], [-0.066, 0.842, -6.973], [0.0, 7.088, -4.391], [0.0, 4.424, -4.391], [-4.346, 7.088, -4.391], [-4.346, 4.424, -4.391], [-4.346, 14.177, -4.391], [-4.346, 11.513, -4.391], [-2.173, 3.544, -3.136], [2.173, 7.968, -3.136], [-2.173, 10.633, -3.136], [-2.173, 7.968, -3.136], [-6.519, 10.633, -3.136], [-6.519, 7.968, -3.136], [2.173, 7.088, -0.627], [2.173, 4.424, -0.627], [-2.173, 7.088, -0.627], [-2.173, 4.424, -0.627], [-6.519, 7.088, -0.627], [-2.173, 11.513, -0.627], [0.0, 3.544, 0.627], [0.0, 0.879, 0.627], [0.0, 10.633, 0.627], [0.0, 7.968, 0.627], [-4.346, 10.633, 0.627], [-4.346, 7.968, 0.627], [-4.346, 14.177, 3.136], [-4.346, 11.513, 3.136], [0.0, 7.088, 3.136], [0.0, 4.424, 3.136], [-4.346, 7.088, 3.136], [-4.346, 4.424, 3.136], [-6.519, 10.633, 4.391], [-6.519, 7.968, 4.391], [-2.173, 3.544, 4.391], [2.173, 7.968, 4.391], [-2.173, 10.633, 4.391], [-2.173, 7.968, 4.391], [-6.506, 7.053, 6.873], [-2.185, 11.503, 6.988], [2.052, 7.144, 6.863], [2.277, 4.495, 6.981], [-2.236, 7.056, 6.897], [-2.255, 4.39, 6.843], [0.01, 3.41, 7.544], [-4.398, 8.177, 7.957], [-0.066, 0.87, 8.107], [-0.072, 10.524, 8.288], [-0.07, 7.867, 8.273], [-4.288, 10.775, 8.432], [-3.51, 5.196, 9.939], [-4.406, 7.817, 10.552], [0.043, 6.646, 10.607], [-0.354, 1.207, 10.678], [-4.118, 10.58, 11.289], [-0.269, 3.94, 11.462], [-6.771, 7.462, 11.778], [-2.14, 7.32, 11.948], [-6.497, 10.195, 12.146], [-2.588, 4.764, 12.159], [2.059, 7.365, 12.154], [-0.211, 10.341, 12.351], [-3.865, 10.062, 14.132], [-0.144, 3.964, 14.178], [1.132, 9.024, 14.179], [-6.94, 7.962, 14.263], [2.92, 6.034, 14.275], [-5.054, 4.912, 14.283], [-2.033, 6.985, 14.36], [-3.261, 12.548, 14.571], [-4.484, 7.504, 14.639], [-0.697, 1.467, 14.641], [0.433, 6.47, 14.677], [-1.406, 9.488, 14.679], [-6.346, 10.554, 14.718], [-2.564, 4.498, 14.727], [-2.335, 11.038, 16.243], [-8.518, 6.985, 16.259], [-5.391, 9.018, 16.27], [-1.656, 2.936, 16.29], [1.396, 4.977, 16.294], [-0.451, 8.008, 16.312], [-3.573, 5.989, 16.328], [-4.173, 3.431, 16.864], [2.031, 7.513, 16.876], [-4.804, 11.559, 16.874], [-6.048, 6.472, 16.878], [0.815, 2.442, 16.88], [-1.077, 5.463, 16.892], [-2.942, 8.529, 16.901], [2.962, 5.988, 18.846], [1.108, 9.026, 18.845], [-5.11, 4.965, 18.842], [-6.961, 8.007, 18.844], [-0.138, 3.955, 18.846], [-2.0, 7.002, 18.856], [-3.865, 10.043, 18.846], [-6.346, 10.542, 18.87], [0.481, 6.492, 18.866], [-1.38, 9.528, 18.869], [-3.25, 12.563, 18.854], [-0.75, 1.423, 18.858], [-2.627, 4.464, 18.866], [-4.485, 7.5, 18.863], [1.412, 4.97, 20.83], [-0.448, 8.008, 20.832], [-2.314, 11.047, 20.832], [-8.52, 6.995, 20.827], [-1.689, 2.941, 20.828], [-3.557, 5.977, 20.826], [-5.417, 9.02, 20.832], [-4.797, 11.554, 21.407], [2.036, 7.502, 21.406], [-4.175, 3.45, 21.409], [-6.039, 6.488, 21.406], [0.792, 2.438, 21.408], [-1.072, 5.475, 21.408], [-2.934, 8.514, 21.406], [2.966, 5.983, 23.0], [1.106, 9.019, 22.997], [-5.106, 4.97, 22.999], [-6.968, 8.008, 22.999], [-0.137, 3.956, 23.0], [-2.002, 6.995, 22.997], [-3.864, 10.035, 22.996], [-3.246, 12.568, 23.571], [-0.758, 1.424, 23.573], [-2.62, 4.462, 23.569], [-4.487, 7.505, 23.569], [-6.347, 10.542, 23.573], [0.484, 6.49, 23.569], [-1.379, 9.527, 23.57], [-8.521, 6.997, 25.545], [-1.686, 2.95, 25.538], [-3.552, 5.985, 25.531], [-5.417, 9.024, 25.539], [1.416, 4.975, 25.541], [-0.448, 8.014, 25.533], [-2.31, 11.047, 25.532], [-4.795, 11.557, 25.56], [2.035, 7.5, 25.558], [-4.168, 3.446, 25.548], [-6.038, 6.486, 25.553], [0.794, 2.439, 25.557], [-1.068, 5.483, 25.55], [-2.937, 8.52, 25.547]]}, "structure_relaxed_in_r2scan": {"lattice_angstrom": [[4.346, 7.089, 0.0], [-8.692, 7.089, 0.0], [0.825, -2.169, 43.386]], "species": ["Ti", "Ti", "Ti", "Ti", "Ti", "Ti", "Ti", "Si", "Si", "Si", "Si", "Si", "Si", "Si", "Si", "Si", "Si", "Si", "Si", "Si", "Si", "Ti", "Ti", "Ti", "Ti", "Ti", "Ti", "Ti", "Se", "Se", "Se", "Se", "Se", "Se", "Cd", "Cd", "Cd", "Cd", "Cd", "Cd", "Se", "Se", "Se", "Cd", "Se", "Cd", "Se", "Cd", "Se", "Cd", "Se", "Cd", "Se", "Cd", "Se", "Cd", "Se", "Cd", "Se", "Cd", "Se", "Cd", "Se", "Cd", "Se", "Cd", "Se", "Cd", "Se", "Cd", "Se", "Cd", "Se", "Cd", "Se", "Cd", "Se", "Cd", "Se", "Cd", "Se", "Cd", "Se", "Cd", "Se", "Cd", "Se", "Cd", "Se", "Cd", "Se", "Cd", "Se", "Se", "Cd", "Se", "Cd", "Se", "Cd", "Cd", "Cd", "Se", "Se", "Se", "Se", "Cd", "Ti", "Se", "Se", "Ti", "Ti", "Ti", "Ti", "Ti", "Ti", "Ti", "Si", "Si", "Si", "Si", "Si", "Si", "Si", "Si", "Si", "Si", "Si", "Si", "Si", "Si", "Ti", "Ti", "Ti", "Ti", "Ti", "Ti", "Ti", "Si", "Si", "Si", "Si", "Si", "Si", "Si", "Si", "Si", "Si", "Si", "Si", "Si", "Si", "Ti", "Ti", "Ti", "Ti", "Ti", "Ti", "Ti", "Si", "Si", "Si", "Si", "Si", "Si", "Si", "Si", "Si", "Si", "Si", "Si", "Si", "Si", "Ti", "Ti", "Ti", "Ti", "Ti", "Ti", "Ti", "Si", "Si", "Si", "Si", "Si", "Si", "Si", "Si", "Si", "Si", "Si", "Si", "Si", "Si"], "cartesian_positions_angstrom": [[-5.93, 7.14, -15.896], [-2.813, 9.172, -15.894], [-0.957, 6.133, -15.877], [0.889, 3.084, -15.886], [-4.687, 12.225, -15.885], [-4.055, 4.097, -15.887], [2.142, 8.15, -15.869], [-2.189, 11.686, -15.328], [-5.315, 9.666, -15.332], [-3.433, 6.649, -15.3], [-0.338, 8.666, -15.282], [1.517, 5.635, -15.274], [0.265, 0.584, -15.277], [-1.58, 3.579, -15.256], [-7.437, 6.155, -13.754], [2.399, 4.06, -13.74], [-2.473, 5.146, -13.7], [-1.324, 10.15, -13.677], [0.578, 7.148, -13.674], [-4.362, 8.188, -13.693], [-0.629, 2.093, -13.604], [-3.782, 10.765, -13.322], [-4.974, 5.592, -13.287], [-0.039, 4.607, -13.181], [-1.911, 7.672, -13.171], [-6.838, 8.622, -13.171], [-3.149, 2.565, -13.116], [3.114, 6.66, -13.061], [-4.2, 4.314, -11.27], [-4.39, 12.005, -11.19], [2.197, 8.02, -10.953], [0.239, 5.238, -10.881], [-6.653, 7.994, -10.805], [-2.361, 7.884, -10.735], [2.204, 3.468, -10.403], [-1.66, 3.475, -10.505], [-2.211, 10.462, -10.436], [2.149, 7.088, -8.364], [-2.135, 6.952, -8.25], [-6.529, 7.104, -8.208], [-2.148, 4.313, -8.031], [-2.15, 11.532, -8.026], [2.236, 4.433, -7.924], [-0.003, 10.535, -6.862], [0.002, 7.891, -6.962], [-4.282, 10.54, -6.841], [-4.312, 7.894, -6.957], [0.047, 3.47, -6.844], [-0.035, 0.825, -6.961], [0.0, 7.088, -4.391], [0.0, 4.424, -4.391], [-4.346, 7.088, -4.391], [-4.346, 4.424, -4.391], [-4.346, 14.177, -4.391], [-4.346, 11.513, -4.391], [-2.173, 3.544, -3.136], [2.173, 7.968, -3.136], [-2.173, 10.633, -3.136], [-2.173, 7.968, -3.136], [-6.519, 10.633, -3.136], [-6.519, 7.968, -3.136], [2.173, 7.088, -0.627], [2.173, 4.424, -0.627], [-2.173, 7.088, -0.627], [-2.173, 4.424, -0.627], [-6.519, 7.088, -0.627], [-2.173, 11.513, -0.627], [0.0, 3.544, 0.627], [0.0, 0.879, 0.627], [0.0, 10.633, 0.627], [0.0, 7.968, 0.627], [-4.346, 10.633, 0.627], [-4.346, 7.968, 0.627], [-4.346, 14.177, 3.136], [-4.346, 11.513, 3.136], [0.0, 7.088, 3.136], [0.0, 4.424, 3.136], [-4.346, 7.088, 3.136], [-4.346, 4.424, 3.136], [-6.519, 10.633, 4.391], [-6.519, 7.968, 4.391], [-2.173, 3.544, 4.391], [2.173, 7.968, 4.391], [-2.173, 10.633, 4.391], [-2.173, 7.968, 4.391], [-6.519, 7.039, 6.894], [-2.214, 11.498, 6.964], [2.039, 7.151, 6.882], [2.246, 4.498, 6.977], [-2.248, 7.034, 6.918], [-2.286, 4.376, 6.829], [-0.024, 3.439, 7.591], [-4.405, 8.226, 7.854], [-0.07, 0.884, 8.104], [-0.133, 10.52, 8.344], [-0.087, 7.854, 8.281], [-4.311, 10.816, 8.468], [-3.558, 5.216, 9.922], [-4.367, 7.837, 10.471], [0.046, 6.584, 10.619], [-0.326, 1.16, 10.714], [-4.095, 10.597, 11.18], [-0.286, 3.921, 11.385], [-6.715, 7.487, 11.752], [-2.135, 7.281, 11.913], [-6.468, 10.269, 12.127], [-2.594, 4.737, 12.165], [2.069, 7.325, 12.161], [-0.221, 10.352, 12.348], [-3.853, 10.078, 14.178], [-0.128, 3.965, 14.198], [1.152, 9.06, 14.198], [-6.929, 7.996, 14.223], [2.933, 6.014, 14.273], [-5.04, 4.956, 14.286], [-2.019, 6.996, 14.347], [-3.251, 12.565, 14.55], [-4.468, 7.524, 14.655], [-0.686, 1.471, 14.628], [0.438, 6.463, 14.706], [-1.39, 9.51, 14.662], [-6.332, 10.559, 14.73], [-2.549, 4.512, 14.71], [-2.33, 11.06, 16.222], [-8.507, 6.986, 16.227], [-5.395, 9.024, 16.278], [-1.648, 2.951, 16.256], [1.412, 4.977, 16.299], [-0.442, 8.03, 16.301], [-3.557, 5.991, 16.303], [-4.159, 3.447, 16.901], [2.042, 7.526, 16.902], [-4.8, 11.562, 16.922], [-6.036, 6.482, 16.916], [0.82, 2.44, 16.904], [-1.069, 5.471, 16.917], [-2.934, 8.526, 16.923], [2.969, 5.992, 18.871], [1.114, 9.032, 18.866], [-5.106, 4.972, 18.87], [-6.961, 8.004, 18.874], [-0.13, 3.959, 18.873], [-1.995, 7.002, 18.88], [-3.857, 10.039, 18.875], [-6.34, 10.543, 18.877], [0.491, 6.498, 18.854], [-1.37, 9.539, 18.858], [-3.247, 12.567, 18.852], [-0.75, 1.425, 18.858], [-2.619, 4.468, 18.862], [-4.479, 7.507, 18.865], [1.416, 4.974, 20.86], [-0.444, 8.014, 20.858], [-2.309, 11.051, 20.864], [-8.517, 7.001, 20.861], [-1.682, 2.949, 20.861], [-3.549, 5.986, 20.858], [-5.413, 9.022, 20.866], [-4.792, 11.557, 21.402], [2.039, 7.507, 21.402], [-4.17, 3.455, 21.401], [-6.033, 6.494, 21.4], [0.797, 2.442, 21.404], [-1.067, 5.481, 21.399], [-2.927, 8.52, 21.4], [2.97, 5.987, 23.0], [1.106, 9.024, 23.0], [-5.103, 4.974, 22.998], [-6.965, 8.012, 23.0], [-0.136, 3.962, 22.999], [-1.996, 7.0, 23.0], [-3.859, 10.038, 22.999], [-3.242, 12.57, 23.551], [-0.754, 1.431, 23.556], [-2.616, 4.469, 23.554], [-4.482, 7.504, 23.555], [-6.348, 10.544, 23.558], [0.488, 6.492, 23.552], [-1.378, 9.532, 23.553], [-8.523, 6.996, 25.538], [-1.69, 2.949, 25.545], [-3.551, 5.985, 25.534], [-5.412, 9.026, 25.54], [1.42, 4.979, 25.539], [-0.437, 8.017, 25.539], [-2.312, 11.048, 25.536], [-4.793, 11.554, 25.537], [2.038, 7.511, 25.538], [-4.17, 3.456, 25.53], [-6.038, 6.487, 25.528], [0.792, 2.442, 25.535], [-1.061, 5.486, 25.535], [-2.927, 8.518, 25.529]]}}, {"contact_face": "(110)", "contact_strains_percent": [-0.6, -6.7], "area_angstrom2": 92.4, "formula": "Cd35Se43Si50Ti32", "electron_barrier_eV": 0.28, "hole_barrier_eV": 1.13, "interface_energy_J_per_m2": 0.54, "rough_electron_barriers_at_the_semiconductors_upper_and_lower_faces_from_the_field_in_its_middle_eV": [-0.03, 0.59], "depth_of_the_deepest_atom_whose_bonding_differs_from_the_bulks_angstrom": 4.2, "k_mesh": [4, 2, 1], "largest_force_eV_per_angstrom": 0.104, "relaxation_settled": true, "thickest_mixed_layer_angstrom": 0.0, "contact_atoms": 82, "contact_atoms_over_3.6_angstrom_from_the_semiconductors": 48, "structure_from_the_learned_potential": {"lattice_angstrom": [[0.0, 7.089, 0.0], [-13.038, 0.0, 0.0], [6.417, 2.279, 37.001]], "species": ["Si", "Si", "Si", "Si", "Si", "Si", "Si", "Si", "Si", "Si", "Si", "Si", "Si", "Si", "Si", "Si", "Ti", "Ti", "Ti", "Ti", "Ti", "Ti", "Ti", "Ti", "Se", "Se", "Se", "Se", "Se", "Se", "Se", "Se", "Cd", "Cd", "Cd", "Cd", "Cd", "Cd", "Se", "Cd", "Se", "Se", "Cd", "Se", "Cd", "Se", "Cd", "Se", "Cd", "Se", "Cd", "Se", "Cd", "Se", "Cd", "Se", "Cd", "Se", "Cd", "Se", "Cd", "Se", "Cd", "Se", "Cd", "Se", "Cd", "Se", "Cd", "Se", "Cd", "Se", "Cd", "Se", "Cd", "Se", "Cd", "Se", "Cd", "Se", "Cd", "Se", "Cd", "Se", "Cd", "Se", "Cd", "Se", "Cd", "Se", "Cd", "Cd", "Cd", "Se", "Se", "Se", "Cd", "Se", "Se", "Se", "Se", "Se", "Si", "Si", "Ti", "Ti", "Ti", "Ti", "Ti", "Ti", "Ti", "Ti", "Si", "Si", "Si", "Si", "Si", "Si", "Si", "Si", "Si", "Si", "Si", "Si", "Si", "Si", "Si", "Si", "Ti", "Ti", "Ti", "Ti", "Ti", "Ti", "Ti", "Ti", "Si", "Si", "Si", "Si", "Si", "Si", "Si", "Si", "Si", "Si", "Si", "Si", "Si", "Si", "Si", "Si", "Ti", "Ti", "Ti", "Ti", "Ti", "Ti", "Ti", "Ti"], "cartesian_positions_angstrom": [[-3.231, 3.11, -16.639], [-3.227, 6.647, -16.596], [-9.702, 6.657, -16.497], [-9.708, 3.111, -16.488], [-7.385, 4.874, -15.839], [-0.953, 1.332, -15.852], [-0.958, 4.884, -15.85], [-7.381, 1.34, -15.827], [-12.485, 6.652, -15.456], [-12.483, 3.111, -15.446], [-5.834, 3.109, -15.421], [-5.858, 6.646, -15.409], [-3.586, 1.356, -15.037], [-3.598, 4.855, -15.02], [-10.124, 4.9, -14.861], [-10.118, 1.326, -14.854], [-1.905, 3.103, -14.339], [-1.909, 6.653, -14.28], [-8.289, 6.644, -14.183], [-8.314, 3.118, -14.175], [-5.634, 1.374, -13.563], [-5.67, 4.831, -13.538], [-12.407, 1.321, -13.543], [-12.406, 4.903, -13.532], [-10.614, 6.654, -12.819], [-10.617, 3.13, -12.752], [-4.204, 6.62, -12.48], [-7.763, 1.354, -12.304], [-7.758, 4.901, -12.293], [-0.692, 3.103, -12.134], [-0.67, 6.657, -12.117], [-4.536, 3.103, -11.999], [-10.793, 2.09, -10.15], [-4.344, 0.515, -10.045], [-6.398, 2.51, -10.01], [-2.281, 2.488, -10.026], [-10.862, 7.081, -8.359], [-6.549, 0.142, -8.258], [-10.878, 4.405, -8.39], [-2.137, 0.155, -8.212], [-2.195, 4.509, -8.239], [-6.558, 4.474, -8.225], [-8.775, 3.601, -6.939], [-8.707, 0.887, -6.917], [-4.361, 3.625, -6.91], [-4.344, 0.937, -6.785], [-13.002, 3.633, -6.958], [-13.012, 0.911, -6.92], [-4.346, 7.088, -4.391], [-4.346, 4.424, -4.391], [-13.038, 7.088, -4.391], [-13.038, 4.424, -4.391], [-8.692, 7.088, -4.391], [-8.692, 4.424, -4.391], [-6.519, 3.544, -3.136], [-6.519, 0.879, -3.136], [-2.173, 3.544, -3.136], [-2.173, 0.879, -3.136], [-10.865, 3.544, -3.136], [-10.865, 0.879, -3.136], [-2.173, 7.088, -0.627], [-2.173, 4.424, -0.627], [-10.865, 7.088, -0.627], [-10.865, 4.424, -0.627], [-6.519, 7.088, -0.627], [-6.519, 4.424, -0.627], [-4.346, 3.544, 0.627], [-4.346, 0.879, 0.627], [-13.038, 3.544, 0.627], [-13.038, 0.879, 0.627], [-8.692, 3.544, 0.627], [-8.692, 0.879, 0.627], [-13.038, 7.088, 3.136], [-13.038, 4.424, 3.136], [-8.692, 7.088, 3.136], [-8.692, 4.424, 3.136], [-4.346, 7.088, 3.136], [-4.346, 4.424, 3.136], [-2.173, 3.544, 4.391], [-2.173, 0.879, 4.391], [-10.865, 3.544, 4.391], [-10.865, 0.879, 4.391], [-6.519, 3.544, 4.391], [-6.519, 0.879, 4.391], [-10.857, 7.209, 6.976], [-10.842, 4.466, 6.889], [-6.698, 7.077, 6.887], [-6.53, 4.379, 6.938], [-2.006, 7.075, 6.847], [-2.172, 4.391, 6.936], [-12.989, 3.24, 7.727], [-8.727, 3.204, 7.799], [-4.344, 3.334, 8.005], [-4.329, 0.702, 7.949], [-0.023, 0.764, 8.307], [-8.688, 0.722, 8.391], [-3.98, 0.157, 10.446], [-4.518, 3.693, 10.752], [-11.034, 3.594, 10.769], [-11.038, 0.009, 10.883], [-1.152, 3.594, 11.52], [-7.636, 3.629, 11.531], [-1.257, 0.048, 11.803], [-7.581, 0.085, 11.815], [-12.33, 1.839, 12.204], [-12.339, 5.346, 12.227], [-5.774, 1.919, 12.3], [-5.778, 5.352, 12.3], [-9.869, 3.606, 12.994], [-3.366, 3.606, 13.024], [-9.877, 0.065, 13.036], [-3.425, 0.074, 13.113], [-8.068, 1.797, 13.513], [-1.588, 1.781, 13.518], [-8.07, 5.437, 13.512], [-1.602, 5.437, 13.531], [-5.856, 0.079, 14.127], [-12.369, 0.064, 14.116], [-12.308, 3.603, 14.15], [-5.793, 3.621, 14.198], [-10.81, 1.829, 14.534], [-10.814, 5.389, 14.534], [-4.292, 5.394, 14.601], [-4.294, 1.843, 14.606], [-8.472, 3.616, 15.207], [-1.97, 3.608, 15.228], [-8.474, 0.071, 15.243], [-1.977, 0.069, 15.274], [-6.673, 5.389, 15.79], [-0.165, 5.378, 15.754], [-6.674, 1.842, 15.792], [-0.165, 1.838, 15.757], [-4.242, 3.616, 16.456], [-10.76, 3.612, 16.398], [-4.245, 0.07, 16.486], [-10.766, 0.066, 16.419], [-2.434, 5.382, 17.004], [-8.954, 5.384, 16.964], [-2.434, 1.848, 17.01], [-8.955, 1.846, 16.961], [-0.153, 3.612, 17.617], [-6.647, 3.616, 17.655], [-0.154, 0.067, 17.619], [-6.644, 0.071, 17.654], [-11.668, 5.384, 18.014], [-5.136, 5.386, 18.096], [-11.667, 1.842, 18.011], [-5.137, 1.847, 18.096], [-9.358, 3.609, 18.653], [-2.832, 3.618, 18.724], [-9.36, 0.075, 18.657], [-2.831, 0.067, 18.73], [-7.561, 5.387, 19.25], [-1.029, 5.381, 19.273], [-7.566, 1.84, 19.254], [-1.027, 1.843, 19.279], [-5.112, 3.614, 19.976], [-11.658, 3.605, 19.853], [-5.115, 0.074, 19.973], [-11.66, 0.074, 19.855]]}, "structure_relaxed_in_r2scan": {"lattice_angstrom": [[0.0, 7.089, 0.0], [-13.038, 0.0, 0.0], [6.402, 2.291, 37.067]], "species": ["Si", "Si", "Si", "Si", "Si", "Si", "Si", "Si", "Si", "Si", "Si", "Si", "Si", "Si", "Si", "Si", "Ti", "Ti", "Ti", "Ti", "Ti", "Ti", "Ti", "Ti", "Se", "Se", "Se", "Se", "Se", "Se", "Se", "Se", "Cd", "Cd", "Cd", "Cd", "Cd", "Cd", "Se", "Cd", "Se", "Se", "Cd", "Se", "Cd", "Se", "Cd", "Se", "Cd", "Se", "Cd", "Se", "Cd", "Se", "Cd", "Se", "Cd", "Se", "Cd", "Se", "Cd", "Se", "Cd", "Se", "Cd", "Se", "Cd", "Se", "Cd", "Se", "Cd", "Se", "Cd", "Se", "Cd", "Se", "Cd", "Se", "Cd", "Se", "Cd", "Se", "Cd", "Se", "Cd", "Se", "Cd", "Se", "Cd", "Se", "Cd", "Cd", "Cd", "Se", "Se", "Se", "Cd", "Se", "Se", "Se", "Se", "Se", "Si", "Si", "Ti", "Ti", "Ti", "Ti", "Ti", "Ti", "Ti", "Ti", "Si", "Si", "Si", "Si", "Si", "Si", "Si", "Si", "Si", "Si", "Si", "Si", "Si", "Si", "Si", "Si", "Ti", "Ti", "Ti", "Ti", "Ti", "Ti", "Ti", "Ti", "Si", "Si", "Si", "Si", "Si", "Si", "Si", "Si", "Si", "Si", "Si", "Si", "Si", "Si", "Si", "Si", "Ti", "Ti", "Ti", "Ti", "Ti", "Ti", "Ti", "Ti"], "cartesian_positions_angstrom": [[-3.224, 3.096, -16.687], [-3.222, 6.636, -16.644], [-9.682, 6.642, -16.489], [-9.695, 3.096, -16.477], [-7.377, 4.863, -15.842], [-1.001, 1.31, -15.856], [-1.004, 4.881, -15.854], [-7.381, 1.32, -15.835], [-12.503, 6.64, -15.5], [-12.508, 3.098, -15.494], [-5.813, 3.09, -15.421], [-5.815, 6.633, -15.425], [-3.595, 1.347, -15.09], [-3.608, 4.84, -15.076], [-10.127, 4.885, -14.846], [-10.122, 1.312, -14.844], [-1.921, 3.095, -14.331], [-1.987, 6.639, -14.22], [-8.282, 6.63, -14.158], [-8.301, 3.104, -14.163], [-5.604, 1.33, -13.554], [-5.65, 4.839, -13.549], [-12.433, 1.3, -13.603], [-12.432, 4.898, -13.584], [-10.637, 6.648, -12.813], [-10.646, 3.114, -12.759], [-4.189, 6.588, -12.384], [-7.734, 1.339, -12.307], [-7.733, 4.874, -12.301], [-0.694, 3.086, -12.147], [-0.642, 6.65, -12.126], [-4.506, 3.089, -12.001], [-10.815, 2.084, -10.15], [-4.328, 0.516, -9.973], [-6.356, 2.533, -10.014], [-2.294, 2.522, -10.019], [-10.849, 7.076, -8.379], [-6.563, 0.182, -8.237], [-10.88, 4.41, -8.402], [-2.092, 0.216, -8.187], [-2.188, 4.551, -8.245], [-6.566, 4.502, -8.227], [-8.786, 3.613, -6.946], [-8.717, 0.905, -6.898], [-4.36, 3.647, -6.925], [-4.332, 0.952, -6.774], [-12.998, 3.655, -6.963], [-12.971, 0.939, -6.893], [-4.346, 7.088, -4.391], [-4.346, 4.424, -4.391], [-13.038, 7.088, -4.391], [-13.038, 4.424, -4.391], [-8.692, 7.088, -4.391], [-8.692, 4.424, -4.391], [-6.519, 3.544, -3.136], [-6.519, 0.879, -3.136], [-2.173, 3.544, -3.136], [-2.173, 0.879, -3.136], [-10.865, 3.544, -3.136], [-10.865, 0.879, -3.136], [-2.173, 7.088, -0.627], [-2.173, 4.424, -0.627], [-10.865, 7.088, -0.627], [-10.865, 4.424, -0.627], [-6.519, 7.088, -0.627], [-6.519, 4.424, -0.627], [-4.346, 3.544, 0.627], [-4.346, 0.879, 0.627], [-13.038, 3.544, 0.627], [-13.038, 0.879, 0.627], [-8.692, 3.544, 0.627], [-8.692, 0.879, 0.627], [-13.038, 7.088, 3.136], [-13.038, 4.424, 3.136], [-8.692, 7.088, 3.136], [-8.692, 4.424, 3.136], [-4.346, 7.088, 3.136], [-4.346, 4.424, 3.136], [-2.173, 3.544, 4.391], [-2.173, 0.879, 4.391], [-10.865, 3.544, 4.391], [-10.865, 0.879, 4.391], [-6.519, 3.544, 4.391], [-6.519, 0.879, 4.391], [-10.844, 7.222, 6.97], [-10.838, 4.488, 6.878], [-6.68, 7.075, 6.879], [-6.52, 4.385, 6.937], [-2.001, 7.065, 6.842], [-2.145, 4.385, 6.942], [-12.958, 3.239, 7.744], [-8.73, 3.218, 7.756], [-4.329, 3.334, 7.996], [-4.316, 0.699, 7.947], [-0.008, 0.756, 8.288], [-8.677, 0.744, 8.354], [-4.045, 0.158, 10.466], [-4.558, 3.676, 10.717], [-11.049, 3.584, 10.757], [-10.96, 0.006, 10.889], [-1.135, 3.598, 11.543], [-7.637, 3.631, 11.587], [-1.262, 0.052, 11.804], [-7.568, 0.075, 11.87], [-12.305, 1.81, 12.19], [-12.314, 5.373, 12.21], [-5.752, 1.92, 12.321], [-5.739, 5.341, 12.314], [-9.887, 3.608, 13.019], [-3.379, 3.608, 13.011], [-9.881, 0.059, 13.071], [-3.43, 0.064, 13.132], [-8.074, 1.802, 13.512], [-1.613, 1.784, 13.509], [-8.072, 5.423, 13.51], [-1.62, 5.431, 13.518], [-5.844, 0.074, 14.156], [-12.368, 0.06, 14.135], [-12.32, 3.602, 14.157], [-5.779, 3.618, 14.229], [-10.813, 1.829, 14.552], [-10.817, 5.383, 14.554], [-4.264, 5.393, 14.622], [-4.268, 1.833, 14.616], [-8.486, 3.613, 15.217], [-1.992, 3.606, 15.222], [-8.479, 0.068, 15.257], [-2.005, 0.066, 15.283], [-6.666, 5.382, 15.811], [-0.17, 5.375, 15.771], [-6.668, 1.847, 15.809], [-0.168, 1.84, 15.772], [-4.252, 3.609, 16.464], [-10.781, 3.61, 16.42], [-4.267, 0.07, 16.494], [-10.788, 0.064, 16.432], [-2.442, 5.38, 17.035], [-8.954, 5.378, 16.979], [-2.441, 1.843, 17.035], [-8.954, 1.845, 16.982], [-0.163, 3.609, 17.636], [-6.646, 3.614, 17.688], [-0.168, 0.066, 17.64], [-6.654, 0.069, 17.688], [-11.688, 5.383, 18.043], [-5.135, 5.387, 18.124], [-11.681, 1.837, 18.044], [-5.137, 1.84, 18.126], [-9.379, 3.606, 18.672], [-2.862, 3.615, 18.768], [-9.377, 0.072, 18.67], [-2.858, 0.066, 18.771], [-7.567, 5.384, 19.287], [-1.043, 5.381, 19.317], [-7.574, 1.843, 19.278], [-1.036, 1.841, 19.316], [-5.129, 3.612, 20.014], [-11.681, 3.61, 19.862], [-5.131, 0.072, 20.014], [-11.68, 0.066, 19.866]]}}], "notes_on_the_results": {"notes": ["in cells 1, 2 and 3 the two interfaces together are rich in the semiconductor's anions, as the search could choose among a face's endings and add atoms; a real contact with fewer to draw on could have another barrier", "at electron barriers under 0.16 eV the Fermi level is inside r²SCAN's own conduction band, whose electrons may hold the barrier up", "the search could add or remove atoms at the chemical potentials given, as if from a reservoir, and the interface energy includes what that gained; had the two crystals been their only source, with pure elements left over, the same cells would give 1.52 J/m², or less if those elements reacted in turn", "the calculated gap is 0.2 to 0.4 eV narrower than the measured one"]}, "run_times": ["structure search with the learned potential PET-MAD, 4 runs (160 to 194 atoms): 744 to 1,519 s each on 16 vCPUs (AMD EPYC, Intel Xeon).", "r²SCAN relaxation in our DFT code, 3 runs (160 to 194 atoms): 285 to 477 s each on 16 vCPUs (AMD EPYC, Intel Xeon).", "r²SCAN single point in our DFT code (194 atoms): 345 s on 60 vCPUs (AMD EPYC).", "r²SCAN single point in our DFT code (193 atoms): 328 s on 60 vCPUs (AMD EPYC).", "r²SCAN single point in our DFT code (160 atoms): 258 s on 16 vCPUs (AMD EPYC)."]}